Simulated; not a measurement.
{"formula": "YSc2Ag2", "space_group": "Cmcm", "property": "Bader charges", "method": {"name": "r²SCAN, with Bader's analysis of the density", "program": "our DFT code", "known_error": "In our tests on over 100 crystals, our DFT code's and VASP's mean charges of an element differed by 0.01 e in the median, and by about 0.3 e at most, in perchlorates, where our DFT code's match a calculation with all the electrons."}, "notes": ["Sites are numbered by element in the order of the structure's list, and are given only where an element's atoms differ by 0.05 e or more.", "A Bader charge is not an oxidation state: in a salt it's usually smaller, and in an alloy it also counts how the atoms share the space.", "Our own script averages the atoms' charges, and gives any maximum of the density on a bond between two like atoms of a non-metal or metalloid to those atoms.", "Electrons between the atoms, as in an electride, count as an atom's unless the density has a maximum there."], "caution": "Some of these results are doubtful; see the notes after them.", "values": {"mean_charges_e": {"Y": 1.43, "Sc": null, "Ag": -1.7}, "charges_of_unlike_sites_e": {"Ag1": -1.91, "Ag2": -1.49}, "mean_basin_volumes_Å3": {"Y": 18.1, "Sc": 15.7, "Ag": 30.2}, "electrons_outside_the_atoms_per_formula_unit": null}, "structure": {"cell": {"a": 3.481, "b": 25.688, "c": 5.036}, "sites": [["Y", "4c", 0, 0.1448, 0.25], ["Sc", "4c", 0, 0.7659, 0.25], ["Sc", "4c", 0, 0.9529, 0.25], ["Ag", "4c", 0, 0.3581, 0.25], ["Ag", "4c", 0, 0.5427, 0.25]], "relaxed_in": "r²SCAN", "starting_structure": "a calculated one from the Alexandria database"}, "ground_state": {"method": "r²SCAN", "program": "our DFT code", "energy_above_hull_meV_per_atom": 47, "magnetic_order": "none"}, "notes_on_the_results": {"notes": ["The density has maxima away from the nuclei, whose 0.31 electrons per formula unit belong to no atom.", "Some are so faint that a small change of the density could remove them. Sc has +1.14 e with them and about +1.02 without, so its charge is not settled.", "The basins leave out 2% of the cell, where the density is under 0.001 electrons per bohr³ or belongs to no atom."]}, "run_times": {"this_property": ["Our DFT code, r²SCAN single point with Bader charges (10 atoms, 450 k-points): 45 s on 4 vCPUs (AMD EPYC)."]}}